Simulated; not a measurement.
{"formula": "Ag5BiF8", "space_group": "I-4", "property": "second-order optical susceptibility", "method": {"name": "r²SCAN perturbation theory to third order, for the electrons at low frequency with the ions held", "program": "The DFT code, with our own scripts for the figures over directions", "known_error": "In our tests on 17 crystals with gaps over 1.5 eV in r²SCAN, a main entry was typically 15% from the one measured with infrared light and at worst 3 times it, in NaNO₂, and small entries were far rougher."}, "notes": ["The response has local fields but no excitons, and keeps r²SCAN's own gap, which is about 2.1 eV on its k-mesh, though a mesh can miss the band edges.", "d is half of χ⁽²⁾, in Voigt's notation with x, y and z along a, b and c. Symmetry, and Kleinman's at low frequency, gives the entries that aren't listed, and all change sign in the inverted crystal.", "A powder's d is Kurtz and Perry's root mean square over orientations, which ignores phase matching. The largest d is a size, without its sign.", "Miller's ratio is the powder's d over the cube of the mean linear susceptibility.", "The tests that give the known error had no compound of Bi.", "The values leave out spin–orbit coupling.", "The remaining notes are on the crystal's structure and ground state.", "r²SCAN puts Cu's and Ag's filled d levels too high, so such a compound's gap is typically 1 to 2 eV too narrow, and can close."], "structure": {"cell": {"a": 7.301, "c": 7.365}, "sites": [["Ag", "2a", 0, 0, 0], ["Ag", "8g", 0.0927, 0.2504, 0.6635], ["Bi", "2c", 0, 0.5, 0.25], ["F", "8g", 0.0478, 0.3214, 0.9834], ["F", "8g", 0.0706, 0.2009, 0.3345]], "relaxed_in": "r²SCAN", "starting_structure": "a guess, made by putting other elements into another crystal's structure, and relaxing or resizing it with learned potentials"}, "values": {"powder_d_pm_per_V": 0.97, "largest_d_with_pump_and_harmonic_polarised_alike_pm_per_V": 1.33, "light_polarised_for_that_d": "at θ = 55° from z and φ = −5° from x", "d_pm_per_V": {"d31": -1.13, "d14": 0.2}, "refractive_indices_for_light_polarised": {"across c": 1.946, "along c": 1.977}, "miller_ratio_pm_per_V": 0.043}, "ground_state": {"method": "r²SCAN", "program": "dft", "energy_above_hull_meV_per_atom": 1, "magnetic_order": "none"}, "run_times": {"this_property": ["r²SCAN DFPT Raman tensors and χ⁽²⁾ with their ground state (14 atoms, 4×4×4 k-mesh, further k-points of its own for the field's response): 2.3 min on 16 vCPUs (Intel Xeon)."]}}